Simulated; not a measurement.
{"formula": "YCo2As2", "space_group": "I4/mmm", "property": "Bader charges", "method": {"name": "r²SCAN, with Bader's analysis of the density", "program": "our DFT code", "known_error": "In our tests on over 100 crystals, our DFT code's and VASP's mean charges of an element differed by 0.01 e in the median, and by about 0.3 e at most, in perchlorates, where our DFT code's match a calculation with all the electrons."}, "notes": ["A Bader charge is not an oxidation state: in a salt it's usually smaller, and in an alloy it also counts how the atoms share the space.", "Our own script averages the atoms' charges, and gives any maximum of the density on a bond between two like atoms of a non-metal or metalloid to those atoms.", "Electrons between the atoms, as in an electride, count as an atom's unless the density has a maximum there.", "The remaining notes are on the crystal's structure and ground state.", "r²SCAN puts the magnetic metals Cr, Fe and Co too low in energy beside many of their compounds, so one that has been made can seem unstable, most of all where that element is among its competing phases.", "r²SCAN can give a metal moments that are too large, or that the real one lacks, and can choose the wrong order."], "values": {"mean_charges_e": {"Y": 1.72, "Co": -0.08, "As": -0.78}, "mean_basin_volumes_Å3": {"Y": 15.1, "Co": 12.6, "As": 19.1}}, "structure": {"cell": {"a": 3.988, "c": 9.867}, "sites": [["Y", "2a", 0, 0, 0], ["Co", "4d", 0, 0.5, 0.25], ["As", "4e", 0, 0, 0.368]], "relaxed_in": "r²SCAN", "starting_structure": "a calculated one from the Open Quantum Materials Database"}, "ground_state": {"method": "r²SCAN", "program": "our DFT code", "energy_above_hull_meV_per_atom": 102, "magnetic_order": "ferromagnetic"}, "run_times": {"this_property": ["Our DFT code, r²SCAN single point with Bader charges (5 atoms, 1,200 k-points, spin-polarised): 39 s on 4 vCPUs (AMD EPYC)."]}}